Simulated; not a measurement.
{"formula": "CuMnAm2O6", "space_group": "P2_1/c", "property": "Bader charges", "method": {"name": "r²SCAN+U (U = 3 eV on Cu and 1.7 eV on Mn), with Bader's analysis of the density", "program": "our DFT code", "known_error": "In our tests on over 100 crystals, our DFT code's and VASP's mean charges of an element differed by 0.01 e in the median, and by about 0.3 e at most, in perchlorates, where our DFT code's match a calculation with all the electrons."}, "notes": ["A Bader charge is not an oxidation state: in a salt it's usually smaller, and in an alloy it also counts how the atoms share the space.", "Our own script averages the atoms' charges, and gives any maximum of the density on a bond between two like atoms of a non-metal or metalloid to those atoms.", "Electrons between the atoms, as in an electride, count as an atom's unless the density has a maximum there.", "The values leave out spin–orbit coupling.", "The remaining notes are on the crystal's structure and ground state.", "Nearly all the compounds of Am from which the hull is built are copies of like elements' compounds, so a missing competing phase is likelier than usual.", "A partly filled 5f shell has several states in r²SCAN, and a calculation can end in one that is up to 0.1 eV per atom above the lowest, with another gap and another ranking of the magnetic orders. In our tests against measurement, r²SCAN bound trivalent americium too weakly, by about 0.8 eV for each Am atom, and tetravalent by 0.4. So it can make americium divalent where it really isn't.", "The ground state's moments on americium are the spins alone, without the orbital moments that spin–orbit coupling brings. In trivalent americium, the usual kind, the orbital moment cancels the spin, so americium may really have no moment.", "r²SCAN puts the filled 5f levels of americium too high and the empty ones too low, which can close a gap, and then makes its magnetic order unreliable.", "r²SCAN+U can choose the wrong magnetic order, or give one to a crystal that really has none."], "caution": "The crystal's structure or ground state is in some doubt; see the notes after the results.", "structure": {"cell": {"a": 5.43, "b": 5.696, "c": 9.266, "beta": 125.99}, "sites": [["Cu", "2a", 0, 0, 0], ["Mn", "2d", 0.5, 0, 0.5], ["Am", "4e", 0.2468, 0.0544, 0.751], ["O", "4e", 0.1624, 0.1659, 0.4603], ["O", "4e", 0.2909, 0.7013, 0.4624], ["O", "4e", 0.3348, 0.0265, 0.2521]], "relaxed_in": "r²SCAN+U (U = 3 eV on Cu and 1.7 eV on Mn)", "starting_structure": "a guess, made by putting other elements into another crystal's structure, with its cell estimated from like compounds, by learned potentials and a fit to DFT's volumes"}, "values": {"mean_charges_e": {"Cu": 1.14, "Mn": 1.93, "Am": 2.15, "O": -1.23}, "mean_basin_volumes_Å3": {"Cu": 8.8, "Mn": 6.7, "Am": 16.4, "O": 11.3}}, "ground_state": {"method": "r²SCAN+U", "program": "our DFT code", "energy_above_hull_meV_per_atom": 99, "magnetic_order": "ferrimagnetic"}, "notes_on_the_results": {"notes": ["The remaining notes are on the crystal's structure and ground state.", "The crystal comes out as a metal with its U, which suits insulators: a U favours moments, and an order of charges or orbitals that would open a gap can be missed.", "Spin–orbit coupling takes the ground state's density of states at the Fermi level from 0.24 to 0.55 per eV per atom. So large a change may come from a sharp peak, and is then unreliable."]}, "run_times": {"this_property": ["Our DFT code, r²SCAN+U single point with Bader charges (20 atoms, 392 k-points, spin-polarised): 3.8 min on 16 vCPUs (Intel Xeon)."]}}